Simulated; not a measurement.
{"material": "amorphous La₀.₇Al₀.₃O₀.₉₁N₀.₃₉ on Ge", "family": "amorphous insulators on silicon, germanium and other cubic channels", "design": {"channel": "Ge", "host": "La", "guest": "Al", "share": 0.3, "nitrogen": 0.3}, "what": "one periodic stack of amorphous La₀.₇Al₀.₃O₀.₉₁N₀.₃₉ and Ge(001), with two interfaces", "formula": "Al16La37Ge88N25O58", "method": "A stack is periodic, with two abrupt interfaces on Ge(001), and has no native oxide, interlayer, hydrogen or fixed charge. The insulator has just enough extra anions to take the electrons of the faces' cut bonds. The insulator was melted and quenched between the faces by the learned potential PET-MAD, with every mass set to 25 u, under restraints that keep the channel whole, its back bonds free of anions, the anions apart and the film unpolarised. Then r²SCAN relaxed it for up to about eight steps at one k-point, with the channel's inner planes held, and lined up the two sides by the potentials at their atoms. The insulator's edges are medians over 6 cells of the glass alone, which PET-MAD quenched and r²SCAN relaxed. They are from PBE0 with 1/ε∞ of exact exchange, in one snapshot of PET-MAD's zero-point and 300 K vibrations. The channel's edges are HSE06's at r²SCAN's lattice, with the valence edge raised as spin–orbit coupling raises r²SCAN's. The code is our DFT code, but for the channel's lattice and spin–orbit shift and the glass's ε∞, which are VASP's.", "check_against_measurements": {"summary": "This method failed its check, against internal photoemission from one group on 12 channels and photoemission from seven groups on silicon. Between channels, a change in the insulator's conduction edge over the channel's valence edge was 0.68 eV off (root mean square), where 0.5 was allowed and predicting no change gives 0.70. A change of insulator was 0.69 eV off for electrons, against 0.64, and 0.87 for holes, against 0.92. Without silica, both were about twice as far off as predicting no change. Against internal photoemission, the conduction edges of insulators other than silica lay 0.5 eV too low on silicon, on average, and 0.5 eV too high on germanium. Barriers for holes were 0.7 eV too high on average, and Al₂O₃'s and HfO₂'s on silicon 0.9 to 2.3 eV too high. Nine of the alloy channels weren't compared, SiGe among them. The channel's gap, which the barrier for electrons subtracts, is unchecked, as are the density, the permittivity and the bonds.", "properties": {}}, "caveats": ["The potential feels no long-range field, and it sets where the ions near the interface end up, and so the interface's dipole. Melting eight pairs again in r²SCAN moved their mean barriers by up to 0.7 eV, and the standard errors leave that out.", "A stack has a gap if r²SCAN gives it over 0.3 eV at its one k-point. The others are averaged in, and the mean is unsound if they are the majority.", "By our own rule, a cell is partly crystallised if its cations' strongest Bragg peak is over half a perfect crystal's. Glassy ones have 0.15 to 0.4 of it, and some lie between.", "The hybrid's gaps of these glasses can miss those of real films by about 2 eV either way. Silica's is 9.9 eV against a measured 8.9 (Afanas'ev and Stesmans, 2000)."], "against_photoemission": "This very pair wasn't compared. In the check's Hf₂La₂O₇ on Ge, the insulator's conduction edge over the channel's valence edge is 0.71 eV above one group's measured value, and the barrier for holes is 0.65 eV below what follows from that group's gap of the insulator. Nitrogen moves the valence edge, and this design may miss by another amount.", "this_stack": {"electron_barrier_ev": 1.74, "hole_barrier_ev": 1.257, "r2scan_gap_at_one_k_point_ev": 0.379}, "mean_of_all_stacks": {"electron_barrier_ev": null, "hole_barrier_ev": null, "percent_with_a_gap": 20.0}, "partly_crystallised": false, "strongest_bragg_peak_of_the_cations": 0.126, "mean_atom_of_the_channel_faces": {"bonds_to_insulator_anions": 1.5, "bonds_to_insulator_cations": 0.0, "bonds_along_the_face": 0.25, "share_with_under_four_bonds": 0.25}, "largest_force_left_ev_angstrom": 0.488, "quench_ps": 13.8, "structure_from_learned_potential": {"lattice_angstrom": [[11.361, 0.0, 0.0], [0.0, 11.361, 0.0], [0.0, 0.0, 33.828]], "sites_fractional": [["Ge", 0.9787, 0.9974, 0.4164], ["Ge", 0.2856, 0.2638, 0.4193], ["Ge", 0.9983, 0.4699, 0.4199], ["Ge", 0.291, 0.8056, 0.4149], ["Ge", 0.4567, 0.9672, 0.419], ["Ge", 0.7743, 0.2698, 0.4249], ["Ge", 0.4909, 0.4857, 0.4281], ["Ge", 0.7923, 0.7566, 0.4238], ["Ge", 0.1404, 0.3694, 0.377], ["Ge", 0.3832, 0.1225, 0.3741], ["Ge", 0.1262, 0.885, 0.3763], ["Ge", 0.3785, 0.625, 0.382], ["Ge", 0.6331, 0.3834, 0.3814], ["Ge", 0.866, 0.1355, 0.3761], ["Ge", 0.6291, 0.8672, 0.384], ["Ge", 0.8915, 0.6206, 0.378], ["Ge", 0.0046, 0.2509, 0.3361], ["Ge", 0.2503, 0.0053, 0.3338], ["Ge", 0.0061, 0.7519, 0.3357], ["Ge", 0.2533, 0.5064, 0.3366], ["Ge", 0.5099, 0.2568, 0.3368], ["Ge", 0.745, 0.9981, 0.3377], ["Ge", 0.5037, 0.7483, 0.3383], ["Ge", 0.753, 0.5048, 0.337], ["Ge", 0.125, 0.125, 0.2939], ["Ge", 0.375, 0.375, 0.2939], ["Ge", 0.125, 0.625, 0.2939], ["Ge", 0.375, 0.875, 0.2939], ["Ge", 0.625, 0.125, 0.2939], ["Ge", 0.875, 0.375, 0.2939], ["Ge", 0.625, 0.625, 0.2939], ["Ge", 0.875, 0.875, 0.2939], ["Ge", 0.0, 0.0, 0.2519], ["Ge", 0.25, 0.25, 0.2519], ["Ge", 0.0, 0.5, 0.2519], ["Ge", 0.25, 0.75, 0.2519], ["Ge", 0.5, 0.0, 0.2519], ["Ge", 0.75, 0.25, 0.2519], ["Ge", 0.5, 0.5, 0.2519], ["Ge", 0.75, 0.75, 0.2519], ["Ge", 0.125, 0.375, 0.2099], ["Ge", 0.375, 0.125, 0.2099], ["Ge", 0.125, 0.875, 0.2099], ["Ge", 0.375, 0.625, 0.2099], ["Ge", 0.625, 0.375, 0.2099], ["Ge", 0.875, 0.125, 0.2099], ["Ge", 0.625, 0.875, 0.2099], ["Ge", 0.875, 0.625, 0.2099], ["Ge", 0.0, 0.25, 0.1679], ["Ge", 0.25, 0.0, 0.1679], ["Ge", 0.0, 0.75, 0.1679], ["Ge", 0.25, 0.5, 0.1679], ["Ge", 0.5, 0.25, 0.1679], ["Ge", 0.75, 0.0, 0.1679], ["Ge", 0.5, 0.75, 0.1679], ["Ge", 0.75, 0.5, 0.1679], ["Ge", 0.125, 0.125, 0.1259], ["Ge", 0.375, 0.375, 0.1259], ["Ge", 0.125, 0.625, 0.1259], ["Ge", 0.375, 0.875, 0.1259], ["Ge", 0.625, 0.125, 0.1259], ["Ge", 0.875, 0.375, 0.1259], ["Ge", 0.625, 0.625, 0.1259], ["Ge", 0.875, 0.875, 0.1259], ["Ge", 0.0006, 0.0011, 0.0829], ["Ge", 0.2492, 0.2521, 0.0825], ["Ge", 0.9989, 0.4981, 0.0802], ["Ge", 0.2492, 0.7509, 0.0823], ["Ge", 0.5079, 0.9946, 0.0834], ["Ge", 0.7567, 0.2487, 0.0803], ["Ge", 0.4965, 0.5036, 0.0856], ["Ge", 0.751, 0.7525, 0.0849], ["Ge", 0.1139, 0.3603, 0.0358], ["Ge", 0.3876, 0.1273, 0.0441], ["Ge", 0.1202, 0.8719, 0.0401], ["Ge", 0.3712, 0.6192, 0.0406], ["Ge", 0.6281, 0.3902, 0.0437], ["Ge", 0.9004, 0.1351, 0.0358], ["Ge", 0.6478, 0.8861, 0.04], ["Ge", 0.876, 0.6378, 0.0398], ["Ge", 0.0344, 0.2247, 0.9793], ["Ge", 0.2428, 0.0227, 0.0039], ["Ge", 0.9969, 0.7516, 0.9912], ["Ge", 0.2717, 0.4623, 0.9968], ["Ge", 0.4947, 0.2739, 0.0031], ["Ge", 0.8082, 0.9873, 0.9896], ["Ge", 0.5334, 0.7283, 0.0076], ["Ge", 0.6965, 0.5654, 0.0041], ["La", 0.4914, 0.095, 0.7538], ["Al", 0.5222, 0.2008, 0.642], ["N", 0.8366, 0.215, 0.6513], ["La", 0.7953, 0.7112, 0.609], ["O", 0.7237, 0.4604, 0.8497], ["O", 0.2422, 0.3801, 0.5851], ["Al", 0.5719, 0.8034, 0.574], ["La", 0.0367, 0.9051, 0.5926], ["O", 0.2003, 0.298, 0.7286], ["O", 0.3951, 0.7279, 0.6689], ["O", 0.8015, 0.8089, 0.6732], ["O", 0.9343, 0.5384, 0.7205], ["N", 0.5938, 0.7581, 0.5219], ["La", 0.3169, 0.3687, 0.6697], ["La", 0.1314, 0.6508, 0.7114], ["O", 0.7956, 0.2239, 0.808], ["Al", 0.6643, 0.6274, 0.4976], ["La", 0.5911, 0.2781, 0.8456], ["N", 0.9619, 0.9917, 0.8186], ["O", 0.5545, 0.0657, 0.8192], ["O", 0.9503, 0.1874, 0.7428], ["Al", 0.0906, 0.4964, 0.8593], ["La", 0.5443, 0.4781, 0.5766], ["O", 0.6027, 0.6124, 0.6987], ["N", 0.3773, 0.3543, 0.9788], ["O", 0.1271, 0.8524, 0.8585], ["N", 0.5913, 0.6847, 0.6103], ["O", 0.3126, 0.957, 0.9597], ["O", 0.2241, 0.0037, 0.5458], ["O", 0.7561, 0.3381, 0.7362], ["O", 0.9844, 0.1106, 0.587], ["N", 0.7235, 0.0206, 0.9466], ["La", 0.9565, 0.7627, 0.8359], ["N", 0.152, 0.1145, 0.9708], ["Al", 0.3826, 0.8432, 0.9298], ["O", 0.047, 0.5942, 0.8981], ["Al", 0.5126, 0.6334, 0.6545], ["O", 0.4519, 0.5163, 0.8037], ["O", 0.587, 0.2559, 0.961], ["N", 0.7047, 0.0687, 0.7443], ["La", 0.7526, 0.8929, 0.5123], ["O", 0.7592, 0.2466, 0.8985], ["La", 0.3115, 0.3966, 0.512], ["O", 0.074, 0.5086, 0.4647], ["La", 0.2282, 0.0474, 0.4825], ["N", 0.24, 0.5493, 0.8579], ["O", 0.7212, 0.5394, 0.5374], ["La", 0.9934, 0.3339, 0.5051], ["La", 0.7936, 0.6839, 0.7306], ["O", 0.4672, 0.4888, 0.6409], ["O", 0.4364, 0.9386, 0.7157], ["N", 0.791, 0.6955, 0.4717], ["O", 0.7987, 0.7801, 0.7929], ["N", 0.1793, 0.7514, 0.5547], ["La", 0.2073, 0.1827, 0.5891], ["O", 0.8363, 0.3207, 0.5485], ["La", 0.3224, 0.1508, 0.9115], ["Al", 0.1209, 0.0001, 0.8383], ["Al", 0.9573, 0.8405, 0.6755], ["Al", 0.6632, 0.1593, 0.9291], ["O", 0.2486, 0.7281, 0.7616], ["O", 0.465, 0.2823, 0.7796], ["Al", 0.7974, 0.1972, 0.7549], ["N", 0.0868, 0.5192, 0.7741], ["N", 0.4464, 0.0331, 0.4671], ["La", 0.8424, 0.4868, 0.9027], ["La", 0.3961, 0.7184, 0.5076], ["N", 0.0518, 0.5776, 0.8002], ["La", 0.1614, 0.5659, 0.5954], ["Al", 0.3992, 0.5076, 0.8538], ["La", 0.5635, 0.1976, 0.4844], ["O", 0.018, 0.7404, 0.6408], ["N", 0.4311, 0.3631, 0.8786], ["Al", 0.9763, 0.1384, 0.6398], ["O", 0.881, 0.8882, 0.4374], ["La", 0.4303, 0.7385, 0.7391], ["O", 0.3691, 0.5601, 0.5474], ["Al", 0.2734, 0.8747, 0.5711], ["La", 0.7226, 0.3749, 0.6634], ["La", 0.111, 0.9236, 0.9272], ["La", 0.5557, 0.4427, 0.744], ["La", 0.0586, 0.0151, 0.7514], ["O", 0.1537, 0.4978, 0.6656], ["N", 0.9945, 0.5202, 0.5491], ["O", 0.6989, 0.8967, 0.5812], ["N", 0.3992, 0.3555, 0.4419], ["La", 0.4903, 0.4871, 0.9325], ["N", 0.3956, 0.9309, 0.8843], ["O", 0.9988, 0.8102, 0.7246], ["O", 0.6576, 0.8976, 0.8672], ["N", 0.1371, 0.0925, 0.8832], ["La", 0.4119, 0.9301, 0.6489], ["O", 0.2404, 0.8057, 0.4649], ["Al", 0.2032, 0.6138, 0.9104], ["O", 0.2052, 0.0188, 0.7947], ["O", 0.36, 0.485, 0.7274], ["La", 0.022, 0.3426, 0.7008], ["N", 0.9017, 0.8671, 0.967], ["O", 0.7022, 0.5567, 0.7748], ["O", 0.1003, 0.229, 0.6493], ["O", 0.9077, 0.8062, 0.5489], ["O", 0.5026, 0.7734, 0.9561], ["O", 0.7038, 0.0972, 0.5177], ["O", 0.8128, 0.6913, 0.879], ["O", 0.6123, 0.2876, 0.6098], ["La", 0.936, 0.1885, 0.8659], ["O", 0.2598, 0.531, 0.9493], ["La", 0.7587, 0.1595, 0.5802], ["La", 0.851, 0.4284, 0.7947], ["O", 0.4258, 0.8579, 0.5733], ["La", 0.7094, 0.8139, 0.9261], ["N", 0.5298, 0.5651, 0.4718], ["O", 0.1789, 0.2369, 0.5147], ["O", 0.7952, 0.4985, 0.6125], ["O", 0.4987, 0.7922, 0.8006], ["N", 0.8981, 0.3597, 0.44], ["La", 0.7514, 0.0217, 0.6782], ["Al", 0.8424, 0.4711, 0.563], ["Al", 0.5314, 0.9927, 0.8659], ["O", 0.253, 0.7579, 0.9196], ["La", 0.3259, 0.7751, 0.839], ["O", 0.3721, 0.179, 0.6333], ["N", 0.4754, 0.6296, 0.8796], ["O", 0.5455, 0.1251, 0.895], ["O", 0.0391, 0.0607, 0.4585], ["N", 0.9827, 0.3841, 0.8526], ["N", 0.9686, 0.9912, 0.6615], ["La", 0.6285, 0.6613, 0.8331], ["O", 0.2325, 0.9335, 0.6183], ["O", 0.4767, 0.3107, 0.5307], ["La", 0.7486, 0.976, 0.8069], ["La", 0.0234, 0.6847, 0.5073], ["La", 0.2871, 0.3847, 0.7809], ["O", 0.5342, 0.2762, 0.6884], ["O", 0.5855, 0.0598, 0.6415], ["O", 0.7028, 0.5486, 0.9508]]}, "structure_after_r2scan": {"lattice_angstrom": [[11.361, 0.0, 0.0], [0.0, 11.361, 0.0], [0.0, 0.0, 33.828]], "sites_fractional": [["Ge", 0.9647, 0.9951, 0.4182], ["Ge", 0.2912, 0.2721, 0.4075], ["Ge", 0.9948, 0.459, 0.4245], ["Ge", 0.2855, 0.8055, 0.4148], ["Ge", 0.4523, 0.9601, 0.4221], ["Ge", 0.7632, 0.2636, 0.4298], ["Ge", 0.483, 0.4807, 0.4297], ["Ge", 0.7858, 0.7482, 0.4252], ["Ge", 0.1255, 0.3698, 0.3755], ["Ge", 0.3864, 0.1101, 0.3732], ["Ge", 0.1184, 0.8839, 0.3768], ["Ge", 0.3737, 0.6243, 0.3818], ["Ge", 0.6301, 0.3789, 0.3812], ["Ge", 0.8547, 0.1361, 0.3764], ["Ge", 0.6269, 0.8648, 0.3849], ["Ge", 0.8917, 0.6158, 0.3802], ["Ge", 0.9972, 0.2438, 0.3357], ["Ge", 0.2459, 0.0009, 0.334], ["Ge", 0.0018, 0.748, 0.3363], ["Ge", 0.252, 0.5031, 0.3368], ["Ge", 0.5071, 0.2569, 0.3368], ["Ge", 0.7421, 0.9946, 0.3377], ["Ge", 0.5028, 0.7471, 0.3387], ["Ge", 0.7522, 0.5025, 0.3379], ["Ge", 0.125, 0.125, 0.2939], ["Ge", 0.375, 0.375, 0.2939], ["Ge", 0.125, 0.625, 0.2939], ["Ge", 0.375, 0.875, 0.2939], ["Ge", 0.625, 0.125, 0.2939], ["Ge", 0.875, 0.375, 0.2939], ["Ge", 0.625, 0.625, 0.2939], ["Ge", 0.875, 0.875, 0.2939], ["Ge", 0.0, 0.0, 0.2519], ["Ge", 0.25, 0.25, 0.2519], ["Ge", 0.0, 0.5, 0.2519], ["Ge", 0.25, 0.75, 0.2519], ["Ge", 0.5, 0.0, 0.2519], ["Ge", 0.75, 0.25, 0.2519], ["Ge", 0.5, 0.5, 0.2519], ["Ge", 0.75, 0.75, 0.2519], ["Ge", 0.125, 0.375, 0.2099], ["Ge", 0.375, 0.125, 0.2099], ["Ge", 0.125, 0.875, 0.2099], ["Ge", 0.375, 0.625, 0.2099], ["Ge", 0.625, 0.375, 0.2099], ["Ge", 0.875, 0.125, 0.2099], ["Ge", 0.625, 0.875, 0.2099], ["Ge", 0.875, 0.625, 0.2099], ["Ge", 0.0, 0.25, 0.1679], ["Ge", 0.25, 0.0, 0.1679], ["Ge", 0.0, 0.75, 0.1679], ["Ge", 0.25, 0.5, 0.1679], ["Ge", 0.5, 0.25, 0.1679], ["Ge", 0.75, 0.0, 0.1679], ["Ge", 0.5, 0.75, 0.1679], ["Ge", 0.75, 0.5, 0.1679], ["Ge", 0.125, 0.125, 0.1259], ["Ge", 0.375, 0.375, 0.1259], ["Ge", 0.125, 0.625, 0.1259], ["Ge", 0.375, 0.875, 0.1259], ["Ge", 0.625, 0.125, 0.1259], ["Ge", 0.875, 0.375, 0.1259], ["Ge", 0.625, 0.625, 0.1259], ["Ge", 0.875, 0.875, 0.1259], ["Ge", 0.9956, 0.0034, 0.0835], ["Ge", 0.2485, 0.2518, 0.0841], ["Ge", 0.0021, 0.4945, 0.0822], ["Ge", 0.2508, 0.7464, 0.084], ["Ge", 0.5074, 0.9953, 0.0841], ["Ge", 0.7564, 0.2468, 0.0814], ["Ge", 0.4977, 0.5008, 0.0863], ["Ge", 0.7505, 0.7534, 0.0843], ["Ge", 0.1105, 0.3552, 0.0387], ["Ge", 0.3834, 0.1258, 0.046], ["Ge", 0.131, 0.879, 0.0438], ["Ge", 0.3676, 0.6132, 0.0422], ["Ge", 0.6272, 0.3839, 0.0444], ["Ge", 0.8957, 0.1367, 0.036], ["Ge", 0.6422, 0.8863, 0.0393], ["Ge", 0.8704, 0.6204, 0.041], ["Ge", 0.0323, 0.2266, 0.9816], ["Ge", 0.2421, 0.0243, 0.0048], ["Ge", 0.9691, 0.7841, 0.0087], ["Ge", 0.2626, 0.4588, 0.0005], ["Ge", 0.4848, 0.273, 0.0061], ["Ge", 0.793, 0.9925, 0.9916], ["Ge", 0.5262, 0.7243, 0.0109], ["Ge", 0.6861, 0.5605, 0.0065], ["La", 0.4817, 0.0964, 0.7484], ["Al", 0.4883, 0.1766, 0.6411], ["N", 0.8014, 0.1897, 0.6526], ["La", 0.762, 0.6935, 0.6095], ["O", 0.6989, 0.4465, 0.8503], ["O", 0.223, 0.3633, 0.5869], ["Al", 0.5491, 0.8064, 0.5738], ["La", 0.0117, 0.8842, 0.5926], ["O", 0.1686, 0.2851, 0.7267], ["O", 0.3548, 0.7043, 0.6735], ["O", 0.7893, 0.7831, 0.6742], ["O", 0.9056, 0.4989, 0.7331], ["N", 0.5779, 0.7446, 0.5246], ["La", 0.2911, 0.3506, 0.6691], ["La", 0.1634, 0.6546, 0.7043], ["O", 0.7607, 0.2052, 0.8079], ["Al", 0.6496, 0.6168, 0.5001], ["La", 0.5675, 0.2704, 0.8431], ["N", 0.9288, 0.9806, 0.8242], ["O", 0.5299, 0.0569, 0.8187], ["O", 0.9214, 0.1952, 0.7456], ["Al", 0.0737, 0.4768, 0.8664], ["La", 0.5157, 0.4525, 0.5756], ["O", 0.5745, 0.6081, 0.7009], ["N", 0.3683, 0.3529, 0.9804], ["O", 0.1194, 0.8502, 0.8554], ["N", 0.5572, 0.7131, 0.6183], ["O", 0.3105, 0.9446, 0.9646], ["O", 0.1891, 0.9846, 0.5455], ["O", 0.7032, 0.3161, 0.7383], ["O", 0.9482, 0.0864, 0.5881], ["N", 0.7209, 0.0188, 0.9457], ["La", 0.9322, 0.7693, 0.8441], ["N", 0.1516, 0.1181, 0.9734], ["Al", 0.368, 0.8317, 0.9329], ["O", 0.0283, 0.5737, 0.9052], ["Al", 0.4849, 0.6241, 0.6568], ["O", 0.4335, 0.4919, 0.8078], ["O", 0.5547, 0.2254, 0.9622], ["N", 0.6919, 0.0457, 0.742], ["La", 0.7362, 0.8814, 0.5122], ["O", 0.7409, 0.251, 0.9021], ["La", 0.2778, 0.3873, 0.5112], ["O", 0.0772, 0.4876, 0.4686], ["La", 0.2096, 0.0328, 0.4835], ["N", 0.219, 0.538, 0.8617], ["O", 0.7003, 0.5299, 0.5412], ["La", 0.962, 0.3038, 0.509], ["La", 0.7889, 0.6632, 0.7329], ["O", 0.4521, 0.4781, 0.6416], ["O", 0.4386, 0.9312, 0.7116], ["N", 0.7751, 0.684, 0.4728], ["O", 0.7909, 0.7587, 0.7961], ["N", 0.1524, 0.7318, 0.5535], ["La", 0.1788, 0.1654, 0.5892], ["O", 0.8012, 0.3025, 0.5512], ["La", 0.3434, 0.2, 0.9206], ["Al", 0.0944, 0.9955, 0.8349], ["Al", 0.9439, 0.8205, 0.6766], ["Al", 0.649, 0.1527, 0.9289], ["O", 0.26, 0.7222, 0.7599], ["O", 0.4308, 0.2693, 0.7797], ["Al", 0.7682, 0.1825, 0.7541], ["N", 0.1005, 0.5761, 0.7755], ["N", 0.4255, 0.031, 0.4685], ["La", 0.817, 0.4676, 0.9031], ["La", 0.3806, 0.7031, 0.5076], ["N", 0.0605, 0.6004, 0.8043], ["La", 0.1372, 0.5487, 0.5954], ["Al", 0.3771, 0.4927, 0.8569], ["La", 0.5476, 0.192, 0.4855], ["O", 0.0066, 0.7267, 0.6405], ["N", 0.4116, 0.3543, 0.885], ["Al", 0.944, 0.1182, 0.6405], ["O", 0.8752, 0.8794, 0.4396], ["La", 0.4421, 0.7465, 0.7412], ["O", 0.3466, 0.5435, 0.5476], ["Al", 0.2459, 0.8563, 0.5688], ["La", 0.6859, 0.3492, 0.6641], ["La", 0.1194, 0.9467, 0.9231], ["La", 0.5243, 0.4395, 0.7454], ["La", 0.0228, 0.0129, 0.745], ["O", 0.1302, 0.4839, 0.6654], ["N", 0.9694, 0.4924, 0.5511], ["O", 0.6772, 0.9006, 0.5797], ["N", 0.3829, 0.3518, 0.4402], ["La", 0.4746, 0.5109, 0.9367], ["N", 0.3878, 0.9084, 0.8864], ["O", 0.9942, 0.7863, 0.7242], ["O", 0.6447, 0.8984, 0.8695], ["N", 0.1072, 0.0922, 0.8796], ["La", 0.3929, 0.9039, 0.6455], ["O", 0.2362, 0.8058, 0.4648], ["Al", 0.1837, 0.607, 0.9138], ["O", 0.1631, 0.0206, 0.7893], ["O", 0.326, 0.4695, 0.728], ["La", 0.994, 0.3373, 0.6969], ["N", 0.892, 0.8665, 0.9725], ["O", 0.6773, 0.5473, 0.7754], ["O", 0.0676, 0.2116, 0.6474], ["O", 0.8801, 0.7815, 0.5516], ["O", 0.4877, 0.7531, 0.9582], ["O", 0.6835, 0.0829, 0.5162], ["O", 0.7853, 0.6805, 0.8845], ["O", 0.5753, 0.2687, 0.61], ["La", 0.913, 0.1742, 0.8644], ["O", 0.2424, 0.5296, 0.9538], ["La", 0.7224, 0.131, 0.5822], ["La", 0.8268, 0.4085, 0.7928], ["O", 0.3996, 0.8505, 0.568], ["La", 0.6888, 0.8121, 0.9275], ["N", 0.5191, 0.5499, 0.4747], ["O", 0.1569, 0.2227, 0.515], ["O", 0.7658, 0.4826, 0.6154], ["O", 0.4948, 0.7863, 0.8049], ["N", 0.8838, 0.3608, 0.4437], ["La", 0.7211, 0.9907, 0.6762], ["Al", 0.8163, 0.451, 0.5661], ["Al", 0.512, 0.9857, 0.866], ["O", 0.235, 0.7501, 0.9226], ["La", 0.3151, 0.764, 0.8414], ["O", 0.3391, 0.1562, 0.633], ["N", 0.4544, 0.6181, 0.8812], ["O", 0.5327, 0.1199, 0.8941], ["O", 0.0209, 0.0678, 0.4594], ["N", 0.9615, 0.3806, 0.8498], ["N", 0.9462, 0.9764, 0.6667], ["La", 0.6178, 0.6448, 0.8347], ["O", 0.2109, 0.9087, 0.6172], ["O", 0.4491, 0.3025, 0.5298], ["La", 0.7206, 0.9584, 0.8059], ["La", 0.9936, 0.6583, 0.5096], ["La", 0.2544, 0.3653, 0.78], ["O", 0.4963, 0.2461, 0.6887], ["O", 0.558, 0.0404, 0.6371], ["O", 0.6879, 0.5381, 0.9539]]}, "definitions": "The barrier for holes is the channel's valence edge less the insulator's, and that for electrons is the insulator's conduction edge less the channel's. By our own rule, the glass's valence edge passes over one filled level for every 20 anions, which in oxides usually puts it 0.2 to 0.7 eV under the highest, and with nitrogen can put it further. Its conduction edge passes over up to as many empty levels that are spread over fewer than ten atoms.", "notes_on_the_results": {"why_null": "Most of this design's stacks have no gap, so charge can cross their interfaces and pin the line-up. The mean barriers are left null, as are those of each stack with no gap."}, "run_times": ["r²SCAN and HSE06 on the channel's crystal in our DFT code (8 atoms): 44 s on 16 vCPUs (Intel Xeon).", "melt, quench and vibrations of the glass with PET-MAD, 6 runs (99 atoms): 1,739 to 2,345 s each on 4 vCPUs (AMD EPYC).", "r²SCAN relaxation of the glass in our DFT code, 6 runs (99 atoms): 188 to 431 s each on 16 vCPUs (AMD EPYC).", "levels of the glass in our DFT code, once with HSE06 and twice with dielectric-dependent PBE0, 6 runs (99 atoms): 230 to 363 s each on 16 vCPUs (AMD EPYC).", "melt and quench of the insulator on the channel with PET-MAD, 10 runs (224 atoms): 849 to 2,322 s each on 16 vCPUs (AMD EPYC).", "r²SCAN relaxation of the stack in our DFT code, 10 runs (224 atoms): 417 to 1,387 s each on 16 vCPUs (Intel Xeon)."]}